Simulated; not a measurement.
{"material": "amorphous Hf₀.₈Si₀.₂O₁.₄₅N₀.₃₆ on 4H-SiC", "family": "amorphous insulators on GaN and silicon carbide", "design": {"channel": "4H-SiC", "host": "Hf", "guest": "Si", "share": 0.2, "nitrogen": 0.2}, "what": "one cell of amorphous Hf₀.₈Si₀.₂O₁.₄₅N₀.₃₆", "formula": "Hf28N12O52Si7", "method": "Quenched from the melt with the learned potential PET-MAD, which also gave the vibrations, and relaxed with its cell in r²SCAN (our DFT code). The gap with vibrations is from one snapshot, so its difference from the gap at rest is noisy. A gap is at Γ. It passes over one filled level for every 20 anions, and up to as many empty ones that are spread over fewer than ten atoms. The optical permittivity is from r²SCAN in VASP.", "check_against_measurements": {"summary": "Barriers for holes were compared with 18 photoemission values from three groups, mostly of simple oxides on GaN. A change of insulator within one group's values was 0.63 eV off, against 1.03 eV for predicting no change, but among the metal oxides alone it was hardly better than predicting no change. Barriers for electrons failed the same check (1.6 eV off, no better than no change), and oxynitrides, the interface's own dipole and the other properties are unchecked.", "properties": {"barrier for holes": {"bar": "missed, with an error in a change of 0.63 eV, where 0.5 was allowed and predicting no change gives 1.03", "least_change_taken_as_resolved": "0.65 eV"}}, "failed": {"barrier for electrons": "an error in a change of 1.63 eV, against a bar of 0.50 and 1.60 for predicting no change"}}, "known_limit": "Against 12 measured cases on GaN and SiC, ten of this method's conduction edges were within about 0.8 eV, as often high as low. MgO's was about 3 eV too low, and that of an oxide of Al and Ti 1.5 eV too high. So a change in the barrier for electrons between insulators was no better than predicting none.", "caveats": ["By our own rule, a cell is partly crystallised if its cations' strongest Bragg peak is over half a perfect crystal's. Glassy ones have 0.15 to 0.4 of it, and some lie between.", "The hybrid's gaps of these glasses can miss those of real films by about 2 eV either way. Silica's is 9.9 eV against a measured 8.9 (Afanas'ev and Stesmans, 2000), and MgO's barriers on GaN are 2.3 eV for holes and 0.1 for electrons, against a measured 1.2 and 2.8 (Supardan and colleagues, 2019)."], "quench_ps": 13.8, "partly_crystallised": false, "density_g_cm3": 7.809, "optical_permittivity_zz": 4.243, "gap_ev": {"r2scan": 3.618, "hse06": 4.516, "dielectric_dependent_pbe0": 5.141, "dielectric_dependent_pbe0_with_vibrations": 5.066}, "cations": {"Hf": {"anions_around": 6.0, "median_bond_angstrom": 2.132}, "Si": {"anions_around": 4.0, "median_bond_angstrom": 1.663}}, "largest_force_left_ev_angstrom": 0.053, "structure_from_learned_potential": {"lattice_angstrom": [[11.035, 0.0, 0.0], [0.0, 11.035, 0.0], [0.0, 0.0, 11.035]], "sites_fractional": [["Si", 0.0945, 0.7832, 0.3754], ["O", 0.7174, 0.0728, 0.1896], ["O", 0.4994, 0.2753, 0.7351], ["Hf", 0.3235, 0.6348, 0.7777], ["Hf", 0.6309, 0.5352, 0.422], ["O", 0.8999, 0.556, 0.1148], ["Si", 0.8794, 0.4538, 0.5625], ["Hf", 0.0573, 0.2105, 0.207], ["O", 0.7468, 0.5239, 0.5761], ["O", 0.99, 0.8279, 0.7137], ["Hf", 0.6031, 0.786, 0.204], ["N", 0.601, 0.2723, 0.102], ["O", 0.78, 0.7985, 0.8785], ["Hf", 0.4246, 0.1533, 0.4679], ["O", 0.4961, 0.2213, 0.3212], ["O", 0.2408, 0.8192, 0.387], ["O", 0.0068, 0.8939, 0.3399], ["Si", 0.5192, 0.6136, 0.027], ["O", 0.6066, 0.8951, 0.0268], ["O", 0.3219, 0.3016, 0.5157], ["Hf", 0.3223, 0.967, 0.2377], ["Hf", 0.5523, 0.0829, 0.7319], ["O", 0.9217, 0.483, 0.425], ["N", 0.187, 0.4824, 0.4568], ["O", 0.3747, 0.1046, 0.6539], ["N", 0.8315, 0.3098, 0.5903], ["N", 0.3018, 0.037, 0.413], ["O", 0.1128, 0.4416, 0.8791], ["Hf", 0.5735, 0.0673, 0.0791], ["O", 0.9987, 0.8296, 0.0195], ["Hf", 0.7446, 0.2573, 0.2243], ["O", 0.646, 0.435, 0.8404], ["Hf", 0.3624, 0.506, 0.5246], ["O", 0.5906, 0.1066, 0.5377], ["Hf", 0.2559, 0.1572, 0.0121], ["Hf", 0.0654, 0.503, 0.3191], ["Hf", 0.0107, 0.0271, 0.9981], ["Si", 0.1045, 0.7714, 0.643], ["O", 0.8435, 0.1662, 0.3585], ["Hf", 0.6148, 0.8616, 0.5067], ["O", 0.1003, 0.2823, 0.3738], ["N", 0.2149, 0.8822, 0.6249], ["Si", 0.2973, 0.9067, 0.4975], ["Hf", 0.5925, 0.8253, 0.8594], ["Hf", 0.537, 0.3282, 0.9328], ["Hf", 0.7772, 0.1336, 0.5225], ["O", 0.9484, 0.592, 0.8957], ["O", 0.8993, 0.0577, 0.6241], ["O", 0.6713, 0.4094, 0.3007], ["O", 0.793, 0.8185, 0.1796], ["O", 0.1303, 0.2825, 0.6278], ["N", 0.459, 0.4734, 0.0424], ["N", 0.897, 0.0578, 0.8657], ["N", 0.6278, 0.7167, 0.3854], ["O", 0.7176, 0.1833, 0.724], ["O", 0.3891, 0.6587, 0.6129], ["Hf", 0.6579, 0.3697, 0.6783], ["Hf", 0.8504, 0.9625, 0.2787], ["O", 0.464, 0.6976, 0.1341], ["O", 0.4532, 0.5012, 0.3552], ["Hf", 0.4777, 0.3683, 0.217], ["O", 0.8766, 0.3333, 0.8813], ["N", 0.6663, 0.9017, 0.687], ["O", 0.5386, 0.4395, 0.5566], ["O", 0.1927, 0.09, 0.1864], ["O", 0.341, 0.3057, 0.913], ["O", 0.2508, 0.6118, 0.9784], ["O", 0.6646, 0.6489, 0.0507], ["O", 0.3947, 0.0613, 0.0907], ["O", 0.1147, 0.435, 0.148], ["O", 0.2478, 0.8317, 0.1518], ["O", 0.1834, 0.9756, 0.9563], ["O", 0.2796, 0.7998, 0.8547], ["O", 0.3184, 0.3073, 0.1462], ["O", 0.9531, 0.0644, 0.1654], ["O", 0.3242, 0.457, 0.711], ["O", 0.8994, 0.3148, 0.1598], ["Hf", 0.1784, 0.7813, 0.0044], ["Hf", 0.8479, 0.9209, 0.751], ["O", 0.4419, 0.8851, 0.5211], ["N", 0.0826, 0.2202, 0.0221], ["O", 0.75, 0.9581, 0.4317], ["N", 0.1423, 0.6471, 0.7299], ["Hf", 0.2868, 0.9679, 0.7799], ["O", 0.5091, 0.9317, 0.2525], ["Hf", 0.8506, 0.7047, 0.0283], ["Hf", 0.9015, 0.212, 0.757], ["Si", 0.1695, 0.3325, 0.4941], ["Hf", 0.3011, 0.2708, 0.722], ["N", 0.4625, 0.949, 0.8202], ["O", 0.2241, 0.1398, 0.8226], ["O", 0.9682, 0.4907, 0.6741], ["O", 0.4944, 0.6671, 0.8852], ["Hf", 0.2595, 0.4385, 0.0226], ["O", 0.0587, 0.7306, 0.5083], ["O", 0.0828, 0.6735, 0.2794], ["Si", 0.0432, 0.5468, 0.7892], ["Hf", 0.9657, 0.4189, 0.0118], ["O", 0.5742, 0.1409, 0.9117]]}, "structure_after_r2scan": {"lattice_angstrom": [[10.88, -0.004, -0.236], [-0.004, 11.383, 0.034], [-0.236, 0.034, 10.641]], "sites_fractional": [["Si", 0.0861, 0.7937, 0.3779], ["O", 0.6958, 0.0685, 0.1925], ["O", 0.5039, 0.2792, 0.7308], ["Hf", 0.3373, 0.6314, 0.7663], ["Hf", 0.6361, 0.5371, 0.4263], ["O", 0.9067, 0.5465, 0.1347], ["Si", 0.8887, 0.4515, 0.5575], ["Hf", 0.0299, 0.191, 0.2093], ["O", 0.7547, 0.515, 0.5857], ["O", 0.9574, 0.8133, 0.6974], ["Hf", 0.6026, 0.7774, 0.2106], ["N", 0.5878, 0.2644, 0.1044], ["O", 0.7654, 0.8041, 0.8948], ["Hf", 0.4202, 0.1581, 0.4683], ["O", 0.5171, 0.235, 0.3412], ["O", 0.2338, 0.8301, 0.385], ["O", 0.0013, 0.9068, 0.3512], ["Si", 0.5281, 0.6062, 0.0247], ["O", 0.5934, 0.8888, 0.0482], ["O", 0.3164, 0.3019, 0.5151], ["Hf", 0.3222, 0.9554, 0.2363], ["Hf", 0.562, 0.0922, 0.736], ["O", 0.909, 0.4904, 0.4135], ["N", 0.1737, 0.4686, 0.4375], ["O", 0.3709, 0.1115, 0.6591], ["N", 0.848, 0.3083, 0.5827], ["N", 0.298, 0.0394, 0.407], ["O", 0.118, 0.4531, 0.8769], ["Hf", 0.5673, 0.0689, 0.0517], ["O", 0.0103, 0.8022, 0.0123], ["Hf", 0.7306, 0.2533, 0.2293], ["O", 0.6639, 0.4304, 0.846], ["Hf", 0.3548, 0.4989, 0.51], ["O", 0.5829, 0.0927, 0.5338], ["Hf", 0.2537, 0.1777, 0.0291], ["Hf", 0.0432, 0.5309, 0.296], ["Hf", 0.021, 0.9796, 0.0066], ["Si", 0.0918, 0.7814, 0.6493], ["O", 0.853, 0.1556, 0.3513], ["Hf", 0.5909, 0.8715, 0.4945], ["O", 0.103, 0.2483, 0.3709], ["N", 0.1912, 0.8983, 0.629], ["Si", 0.2823, 0.9177, 0.5036], ["Hf", 0.5685, 0.8366, 0.8664], ["Hf", 0.5431, 0.3332, 0.9296], ["Hf", 0.7741, 0.1299, 0.5188], ["O", 0.9384, 0.5842, 0.8975], ["O", 0.8966, 0.0511, 0.6219], ["O", 0.6731, 0.4129, 0.2985], ["O", 0.7958, 0.8116, 0.1848], ["O", 0.124, 0.2803, 0.6275], ["N", 0.4704, 0.4706, 0.0443], ["N", 0.9189, 0.0477, 0.8669], ["N", 0.6298, 0.716, 0.4012], ["O", 0.7288, 0.1843, 0.707], ["O", 0.3693, 0.6537, 0.5883], ["Hf", 0.672, 0.3683, 0.6782], ["Hf", 0.8374, 0.962, 0.2783], ["O", 0.4665, 0.6913, 0.1273], ["O", 0.4538, 0.5079, 0.3489], ["Hf", 0.4823, 0.3733, 0.2213], ["O", 0.8971, 0.3235, 0.8683], ["N", 0.647, 0.9134, 0.6989], ["O", 0.5406, 0.445, 0.5597], ["O", 0.1626, 0.0614, 0.148], ["O", 0.3462, 0.3087, 0.9141], ["O", 0.2804, 0.6091, 0.9612], ["O", 0.6729, 0.6377, 0.0662], ["O", 0.3959, 0.0724, 0.115], ["O", 0.1304, 0.4809, 0.1402], ["O", 0.2568, 0.8255, 0.1333], ["O", 0.1783, 0.9422, 0.9196], ["O", 0.3429, 0.8038, 0.8404], ["O", 0.3215, 0.3109, 0.1541], ["O", 0.93, 0.0506, 0.1465], ["O", 0.3228, 0.4586, 0.7089], ["O", 0.8866, 0.3051, 0.1526], ["Hf", 0.2011, 0.768, 0.9735], ["Hf", 0.8359, 0.9179, 0.7576], ["O", 0.4211, 0.8891, 0.5583], ["N", 0.0985, 0.2685, 0.0501], ["O", 0.7423, 0.9575, 0.4358], ["N", 0.1409, 0.6749, 0.7606], ["Hf", 0.2946, 0.9784, 0.7819], ["O", 0.4994, 0.9016, 0.2999], ["Hf", 0.8517, 0.6939, 0.0352], ["Hf", 0.9269, 0.2007, 0.7495], ["Si", 0.1606, 0.3263, 0.484], ["Hf", 0.2988, 0.2737, 0.7253], ["N", 0.4713, 0.9944, 0.8645], ["O", 0.2202, 0.1435, 0.8359], ["O", 0.9862, 0.5046, 0.663], ["O", 0.513, 0.6543, 0.8754], ["Hf", 0.2612, 0.4445, 0.0216], ["O", 0.0642, 0.7259, 0.5094], ["O", 0.0668, 0.6969, 0.2707], ["Si", 0.0436, 0.5583, 0.7932], ["Hf", 0.9708, 0.4119, 0.0138], ["O", 0.6218, 0.1632, 0.906]]}, "run_times": ["r²SCAN and HSE06 on the channel's crystal in our DFT code (8 atoms): 8 s on 16 vCPUs (Intel Xeon).", "melt, quench and vibrations of the glass with PET-MAD, 6 runs (99 atoms): 924 to 2,653 s each on 4 vCPUs (AMD EPYC, Intel Xeon).", "r²SCAN relaxation of the glass in our DFT code, 6 runs (99 atoms): 152 to 981 s each on 16 vCPUs (AMD EPYC, Intel Xeon).", "levels of the glass in our DFT code, once with HSE06 and twice with dielectric-dependent PBE0, 6 runs (99 atoms): 371 to 793 s each on 16 vCPUs (AMD EPYC, Intel Xeon).", "melt and quench of the insulator on the channel with PET-MAD, 10 runs (278 atoms): 1,328 to 3,536 s each on 16 vCPUs (AMD EPYC).", "r²SCAN relaxation of the stack in our DFT code, 10 runs (374 atoms): 224 to 483 s each on 16 vCPUs (AMD EPYC, Intel Xeon)."]}